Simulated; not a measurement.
{"formula": "LiZr2N3", "space_group": "Immm", "property": "electric field gradients and quadrupole couplings", "method": {"name": "r²SCAN", "program": "dft", "known_error": "In our tests on 74 crystals, 83 quadrupole couplings of various elements lay typically 10% from the measured ones, and within 25% four times in five, though small ones can be far off."}, "notes": ["The gradients are for atoms at rest. Vzz is the tensor's principal value of largest size. A coupling is the size of eQVzz/h, for the isotope's tabulated quadrupole moment Q (Stone, IAEA, INDC(NDS)-0833, 2021). A site's number counts its element's sites in the structure's order."], "values": {"sites": {"Li": {"Vzz_1e21_V_per_m2": -0.185, "asymmetry": 0.31, "isotope": "7Li", "quadrupole_coupling_size_MHz": 0.179, "highest_NQR_line_MHz": 0.091}, "Zr": {"Vzz_1e21_V_per_m2": -1.6, "asymmetry": 0.5, "isotope": "91Zr", "quadrupole_coupling_size_MHz": 6.82, "highest_NQR_line_MHz": 1.96}, "N1": {"Vzz_1e21_V_per_m2": -1.71, "asymmetry": 0.17, "Vzz_axis": "along c", "isotope": "14N", "quadrupole_coupling_size_MHz": 0.845, "highest_NQR_line_MHz": 0.67}, "N2": {"Vzz_1e21_V_per_m2": 0.93, "asymmetry": 0.19, "Vzz_axis": "along c", "isotope": "14N", "quadrupole_coupling_size_MHz": 0.458, "highest_NQR_line_MHz": 0.365}}}, "structure": {"cell": {"a": 3.249, "b": 4.366, "c": 9.905}, "sites": [["Li", "2a", 0, 0, 0], ["Zr", "4i", 0, 0, 0.3388], ["N", "2d", 0.5, 0, 0.5], ["N", "4j", 0.5, 0, 0.1904]], "relaxed_in": "r²SCAN", "starting_structure": "a guess, made by putting other elements into another crystal's structure, and relaxing or resizing it with learned potentials"}, "ground_state": {"method": "r²SCAN", "program": "dft", "energy_above_hull_meV_per_atom": 0, "magnetic_order": "none"}, "notes_on_the_results": {"notes": ["By Löwdin's projections, N1's p orbital along the axis of Vzz holds 1.48 electrons, and the two across it 1.47 each on average; N2's p orbital along the axis of Vzz holds 1.44 electrons, and the two across it 1.44 each on average. These counts move charge from anions to cations, so they compare only between sites with like neighbours, and to about 0.03 electron. In our tests an imbalance of under 0.2 electron followed the gradient poorly.", "The remaining notes are on the crystal's structure and ground state.", "At its size, the gap in r²SCAN is typically 20 to 40% too narrow, by our tests, and can be under half the real one."]}, "run_times": {"this_property": ["r²SCAN single point with electric field gradients (6 atoms, 540 k-points): 9 s on 4 vCPUs (Intel Xeon).", "r²SCAN single point (6 atoms, 540 k-points): 11 s on 4 vCPUs (Intel Xeon).", "Together these used 80 vCPU-seconds."]}}